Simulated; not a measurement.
{"formula": "Hf3Ti4Sn2", "space_group": "C2/m", "property": "Bader charges", "method": {"name": "r²SCAN, with Bader's analysis of the density", "program": "our DFT code", "known_error": "In our tests on over 100 crystals, our DFT code's and VASP's mean charges of an element differed by 0.01 e in the median, and by about 0.3 e at most, in perchlorates, where our DFT code's match a calculation with all the electrons."}, "notes": ["Sites are numbered by element in the order of the structure's list, and are given only where an element's atoms differ by 0.05 e or more.", "A Bader charge is not an oxidation state: in a salt it's usually smaller, and in an alloy it also counts how the atoms share the space.", "Our own script averages the atoms' charges, and gives any maximum of the density on a bond between two like atoms of a non-metal or metalloid to those atoms.", "Electrons between the atoms, as in an electride, count as an atom's unless the density has a maximum there.", "The values leave out spin–orbit coupling.", "The remaining notes are on the crystal's structure and ground state.", "r²SCAN can give a metal moments that are too large, or that the real one lacks, and can choose the wrong order."], "caution": "The crystal's structure or ground state is in some doubt; see the notes after the results.", "values": {"mean_charges_e": {"Hf": 0.22, "Ti": 0.6, "Sn": -1.53}, "charges_of_unlike_sites_e": {"Hf1": 0.27, "Hf2": 0.19}, "mean_basin_volumes_Å3": {"Hf": 20.9, "Ti": 14.9, "Sn": 28.0}}, "structure": {"cell": {"a": 10.076, "b": 4.015, "c": 9.495, "beta": 111.97}, "sites": [["Hf", "2a", 0, 0, 0], ["Hf", "4i", 0.341, 0, 0.4532], ["Ti", "4i", 0.0062, 0, 0.6829], ["Ti", "4i", 0.3314, 0, 0.1076], ["Sn", "4i", 0.3291, 0, 0.7779]], "relaxed_in": "r²SCAN", "starting_structure": "a calculated one from the Alexandria database"}, "ground_state": {"method": "r²SCAN", "program": "our DFT code", "energy_above_hull_meV_per_atom": 66, "magnetic_order": "antiferromagnetic"}, "notes_on_the_results": {"notes": ["The remaining notes are on the crystal's structure and ground state.", "In its magnetic order, a distortion shifts atoms by up to 0.01 Å, which is averaged out in the structure that is given."]}, "run_times": {"this_property": ["Our DFT code, r²SCAN single point with Bader charges (18 atoms, 270 k-points, spin-polarised): 2.8 min on 16 vCPUs (AMD EPYC)."]}}